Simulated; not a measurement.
{"formula": "Ba2BiPaO6", "space_group": "Fm-3m", "property": "spin–orbit splittings at the band edges", "method": {"name": "r²SCAN with spin–orbit coupling", "program": "dft", "known_error": "In our tests on 11 semiconductors with no atom heavier than tellurium, r²SCAN's split-off energies were typically 5% under the measured ones (in Carrier and Wei, arXiv:cond-mat/0403409), while its gaps are usually too narrow, and its spin splittings have had only one test against measurement (Sakano et al., arXiv:1205.3005)."}, "notes": ["The bands, and so the gap, were made self-consistent with spin–orbit coupling, with no atom moved.", "The crystal has an inversion, which with time reversal keeps every level twofold, so no band's spins are split.", "The remaining notes are on the crystal's structure and ground state.", "Few compounds of Pa have been made, so a missing competing phase is likelier than usual.", "Where empty 5f levels set the gap, that in r²SCAN can be far narrower than a hybrid functional's, and we haven't tested it against measurement.", "With spin–orbit coupling a gap in r²SCAN is usually too narrow, so it needn't be nearer the real one than the gap without."], "structure": {"cell": {"a": 8.945}, "sites": [["Ba", "8c", 0.25, 0.25, 0.25], ["Bi", "4a", 0, 0, 0], ["Pa", "4b", 0.5, 0.5, 0.5], ["O", "24e", 0.2586, 0, 0]], "relaxed_in": "r²SCAN", "starting_structure": "a calculated one from the Alexandria database"}, "values": {"r²SCAN_gap_without_the_coupling_eV": 2.5, "r²SCAN_gap_with_the_coupling_eV": 2.39, "valence_top_at": "L", "conduction_bottom_at": "X", "valence_spin_splitting_meV": 0, "valence_spin_splitting_coefficient_α_eV_Å": 0, "conduction_spin_splitting_meV": 0, "conduction_spin_splitting_coefficient_α_eV_Å": 0}, "ground_state": {"method": "r²SCAN", "program": "dft", "energy_above_hull_meV_per_atom": 64, "magnetic_order": "none"}, "notes_on_the_results": {"notes": ["Without the coupling, neither edge is a threefold level that lies clear of the other bands, so no split-off energy is given."]}, "run_times": {"this_property": ["r²SCAN+SOC single point with band energies (10 atoms, 4×4×4 k-mesh, with a search for the band edges over many further k-points): 7 s on 16 vCPUs (Intel Xeon)."]}}